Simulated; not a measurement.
{"formula": "MgH2", "space_group": "P4_2/mnm", "property": "surface energy and band edges", "of": {"face": "(1 0 1)", "termination": "H, with Mg at 0.76 Å beneath it as cut"}, "method": {"name": "r²SCAN on a slab, with HSE06 for the band edges that are marked so", "program": "dft", "known_error": "In our tests on ten faces, ionisation energies were on average 0.4 eV off in HSE06 and 0.8 in r²SCAN, and up to 1.1 and 1.7 too low (MgO), and seven faces' affinities 0.3 and 0.4 eV off on average, and up to 0.9 and 1.2; the surface energy is untested."}, "notes": ["The band edges are the crystal's own, and leave out the face's states in the gap.", "The cut breaks 16.5 Mg–H (1.94 Å) bonds per nm², for the two new faces together.", "The slab is bare and stoichiometric. A learned potential (PET-OMat) chose its cut and starting positions, from which r²SCAN relaxed it, with its middle held. A reconstruction may have been missed.", "The remaining notes are on the crystal's structure and ground state.", "The gap in r²SCAN is typically 20 to 30% too narrow, by our tests."], "structure": {"cell": {"a": 4.485, "c": 2.996}, "sites": [["Mg", "2a", 0, 0, 0], ["H", "4f", 0.3047, 0.3047, 0]], "relaxed_in": "r²SCAN", "starting_structure": "a measured one from the Crystallography Open Database", "slab": {"atoms": 48, "thickness_A": 19.9, "surface_cell": {"a": 4.48, "b": 5.39, "gamma": 90.0}}}, "values": {"surface_energy_J_per_m2": 0.68, "ionisation_energy_eV": 6.43, "electron_affinity_eV": 2.05, "ionisation_energy_hse06_eV": 6.81, "electron_affinity_hse06_eV": 1.97, "gap_at_face_eV": 3.6, "filled_surface_states_above_valence_top_eV": 0.65, "empty_surface_states_below_conduction_bottom_eV": 0.13, "tensile_surface_stress_averaged_over_directions_N_per_m": 0.6, "outer_atoms_move_out_from_slab_middle_A": {"H": 0.02}}, "ground_state": {"method": "r²SCAN", "program": "dft", "energy_above_hull_meV_per_atom": 0, "magnetic_order": "none"}, "run_times": {"this_property": ["The learned potential PET-OMat, first guess at the structure, which DFT may not use (6 atoms): 6 s on 4 vCPUs (Intel Xeon).", "The learned potential PET-OMat, screening and relaxations of candidate slabs, 3 runs (at most 128 atoms): from 32 s (1 face) to 4.2 min (13 faces) on 16 vCPUs (AMD EPYC), summing to 5.6 min.", "r²SCAN relaxation in a fixed cell, 5 runs (cell with vacuum): from 7 s (30 atoms, 12 k-points, 4 steps) to 12 s (30 atoms, 24 k-points, 4 steps) on 16 vCPUs (AMD EPYC), summing to 49 s.", "r²SCAN relaxation in a fixed cell (18 atoms, 24 k-points, cell with vacuum, 4 steps): 7 s on 4 vCPUs (AMD EPYC).", "r²SCAN single point, 10 runs: from 2 s (6 atoms, 210 k-points) to 21 s (30 atoms, 35 k-points, cell with vacuum) on 4 vCPUs (AMD EPYC), summing to 1.7 min.", "r²SCAN single point, 2 runs (cell with vacuum): 9 s (42 atoms, 28 k-points) and 9 s (48 atoms, 20 k-points) on 16 vCPUs (AMD EPYC).", "r²SCAN single point with band energies, 3 runs (cell with vacuum): from 14 s (42 atoms, 28 k-points, bands at 34 k-points) to 16 s (48 atoms, 20 k-points, bands at 33 k-points) on 16 vCPUs (AMD EPYC), summing to 45 s.", "r²SCAN single point with band energies, 2 runs (6 atoms, bands at 1 k-point): 5 s (108 k-points) and 5 s (175 k-points) on 4 vCPUs (AMD EPYC).", "HSE06 single point with band energies (6 atoms, 108 k-points, bands at 5 k-points): 7 s on 16 vCPUs (AMD EPYC).", "HSE06 single point, 3 runs (cell with vacuum): from 11 s (18 atoms, 15 k-points) to 17 s (30 atoms, 9 k-points) on 16 vCPUs (AMD EPYC), summing to 40 s.", "Together these used 2.3 vCPU-hours.", "These runs were for 3 cuts of its faces together."]}}